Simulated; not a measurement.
{"formula": "Mn3(PO4)2", "space_group": "P2_1/c", "property": "relaxed structure and formation energy", "method": {"name": "r²SCAN+U (U = 1.7 eV on Mn)", "program": "dft", "known_error": "On oxides and halides with a U in our tests, it missed measured formation enthalpies by 0.03 eV per atom and volumes by 1% on average. Its competing phases and elements may have used any of our builds. Put on one zero, their energies agreed within 0.13 meV per atom in nine of ten, but about one magnetic run in fifty ended in another state."}, "notes": ["A learned potential took the relaxation's first steps, and DFT finished it. No distortion of lower symmetry was looked for, except any that an order of spins or orbitals brings, so the crystal may be unstable against one.", "The hull is built from a list of measured and predicted phases of these elements, in the same method. Most of those were relaxed by a learned potential and then loosely by DFT, which in a few left the potential's cell as it was.", "The energies of the metals with a U, and of O₂, F₂ and Cl₂, each have a shift that is fitted to measured formation enthalpies.", "A label such as Mn1 counts that element's sites, in the structure's order.", "A crystal with this formula and space group has been made, but this one began from another, predicted structure, and needn't have the same arrangement of atoms.", "The formation energy is relative to Mn's fitted energy, black P (measured enthalpies usually start from red P or else from white P, which lies higher) and O₂'s fitted energy.", "Its gap is called direct or indirect in the zone of the magnetic cell, which is twice as large as the crystal's primitive cell and folds its bands.", "In our tests on oxides of divalent Mn or Ni, the gap in r²SCAN with a U was mostly too narrow, by up to 1.8 eV.", "r²SCAN+U can choose the wrong magnetic order, or give one to a crystal that really has none."], "values": {"formation_energy_eV_per_atom": -2.422, "energy_above_hull_meV_per_atom": 9, "band_gap_eV": 3.54, "gap_is_direct": false, "least_direct_gap_eV": 3.57, "density_g_per_cm3": 3.36, "volume_Å3_per_atom": 13.5, "magnetic_order": "antiferromagnetic", "kind_of_order_is_decided_in_this_method": true, "net_moment_μB_per_formula_unit": 0.0, "dimensions_of_bonding": 3, "is_polar": false, "nearest_neighbours_Å": {"P–O": 1.54, "Mn–O": 2.06}, "neighbours": {"Mn1": "6 O (2 at 2.14 and 4 at 2.24 Å) [MnO₆ octahedron, angles 81 to 99°]", "Mn2": "5 O at 2.06 to 2.28 Å", "P": "4 O (2 at 1.54 and 2 at 1.55 Å)", "O1, O2, O3 and O4": "1 P at 1.54 to 1.55 Å and 2 Mn at 2.06 to 2.28 Å"}, "shortest_distances_of_other_pairs_Å": {"Mn–Mn": 3.2}, "lowest_mixture_of_other_formulas": [{"formula": "Mn4O(PO4)2", "space_group": "P2_1/c", "share_of_atoms": 0.577, "formation_energy_eV_per_atom": -2.37, "structure_is_from": "the Materials Project"}, {"formula": "Mn2P2O7", "space_group": "C2/m", "share_of_atoms": 0.423, "formation_energy_eV_per_atom": -2.459}], "energy_above_that_mixture_meV_per_atom": -14}, "measured": ["Measured on Mn3(PO4)2 (phase not stated): density 3.798 g/cm³ (X-ray cell).", "Measured on Mn3(PO4)2 (phase not stated): formation enthalpy -736 kcal/mol (298 K).", "Measured on Mn3(PO4)2 (phase not stated): formation enthalpy -3116.7 kJ/mol (298 K).", "Measured on Mn3(PO4)2 (phase not stated): formation enthalpy -3116.7 kJ/mol, or -2.4848 eV/atom (298 K, crystalline).", "Measured: volume 12.00 Å³/atom (diffraction)."], "structure": {"cell": {"a": 5.216, "b": 8.692, "c": 9.117, "beta": 121.88}, "sites": [["Mn", "2a", 0, 0, 0], ["Mn", "4e", 0.0359, 0.1429, 0.6204], ["P", "4e", 0.3299, 0.6938, 0.2987], ["O", "4e", 0.1797, 0.5819, 0.1437], ["O", "4e", 0.1905, 0.6435, 0.7399], ["O", "4e", 0.2595, 0.6448, 0.4359], ["O", "4e", 0.3288, 0.1938, 0.1272]], "relaxed_in": "r²SCAN+U (U = 1.7 eV on Mn)", "before_relaxation": {"source": "a calculated one from the Materials Project", "space_group": "P2_1/c", "cell": {"a": 5.201, "b": 8.635, "c": 9.061, "beta": 121.72}, "sites": [["Mn", "2a", 0, 0, 0], ["Mn", "4e", 0.035, 0.1422, 0.6215], ["P", "4e", 0.3313, 0.6939, 0.2983], ["O", "4e", 0.184, 0.5815, 0.1429], ["O", "4e", 0.1899, 0.643, 0.7388], ["O", "4e", 0.2588, 0.6441, 0.4351], ["O", "4e", 0.3275, 0.195, 0.1269]]}}, "notes_on_the_results": {"notes": ["Through its 6 O, Mn1 shares edges with 2 Mn, and corners with 2 Mn (Mn–O–Mn 119°) and 6 P. Through its 5 O, Mn2 shares edges with 2 Mn and 1 P, and corners with 1 Mn (Mn–O–Mn 119°) and 3 P. Through its 4 O, P shares an edge with 1 Mn, and corners with 6 Mn.", "The crystal lies 9 meV per atom above another structure of this formula, a measured one (COD 1535059) in space group P2_1/c too but with its atoms arranged differently. That structure has a formation energy of −2.431 eV per atom and 12.1 Å³ per atom, and is listed with 26 atoms in its primitive cell. On its own mesh of k-points, that structure's gap is 3.5 eV in r²SCAN+U (a full calculation may find another magnetic order, and a gap that differs by about 1 eV).", "Occupations of the d shells' natural orbitals, out of 1 for each spin, with U = 1.7 eV on Mn: Mn1, majority 1.00 × 3, 0.99 × 2 and minority 0.08, 0.07, 0.02 × 3; Mn2, majority 1.00 × 3, 0.99 × 2 and minority 0.09, 0.06, 0.05, 0.03, 0.02."]}, "run_times": {"relaxation_and_ground_state": ["The learned potential PET-OMat, first guess at the structure, which DFT may not use (26 atoms): 9 s on 4 vCPUs (AMD EPYC).", "r²SCAN+U single point, 20 runs (spin-polarised): from 8 s (26 atoms, 20 k-points, light settings) to 95 s (26 atoms, 128 k-points) on 16 vCPUs (Intel Xeon), summing to 8.1 min.", "r²SCAN+U single point, 5 runs (26 atoms, spin-polarised, light settings): from 30 s to 42 s (both of those: 20 k-points) on 4 vCPUs (Intel Xeon), summing to 2.9 min.", "r²SCAN+U relaxation (26 atoms, 36 k-points, spin-polarised, 6 steps): 25 s on 16 vCPUs (Intel Xeon).", "r²SCAN+U single point with band energies, 2 runs (52 atoms, 64 k-points, spin-polarised): 2.2 min (bands at 20 k-points) and 3.1 min (bands at 59 k-points) on 16 vCPUs (Intel Xeon).", "Together these used 3.9 vCPU-hours."]}}